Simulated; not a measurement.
{"formula": "MgCO3", "space_group": "Pnma", "property": "band gap", "method": {"name": "HSE06, without phonons or spin–orbit coupling, but for the values that name the coupling", "program": "dft"}, "notes": ["HSE06's band edges were sought on its k-mesh, at points where the ground state's bands lie at or near their edges, and where its own levels pointed to a narrower gap. So a place that symmetry doesn't fix is usually taken from those bands, and is only rough.", "Coordinates of k are in the reciprocal axes of the conventional cell."], "values": {"band_gap_eV": 6.74, "gap_type": "indirect, but nearly direct", "valence_top_at": "near k = (0, 0, 0.29)", "conduction_bottom_at": "near k = (0, 0, 0.43)", "least_direct_gap_eV": 6.77, "least_direct_gap_at": "near k = (0, 0, 0.4)", "band_gap_with_spin_orbit_eV": 6.74}, "structure": {"cell": {"a": 5.844, "b": 7.561, "c": 4.339}, "sites": [["Mg", "4a", 0, 0, 0], ["C", "4c", 0.1344, 0.25, 0.4964], ["O", "4c", 0.0481, 0.25, 0.2262], ["O", "8d", 0.1829, 0.1031, 0.6317]], "relaxed_in": "r²SCAN", "starting_structure": "a calculated one from the Alexandria database"}, "ground_state": {"method": "r²SCAN", "program": "dft", "energy_above_hull_meV_per_atom": 41, "band_gap_eV": 5.4, "magnetic_order": "none"}, "notes_on_the_results": {"notes": ["At their nearest, the two edges' k-points lie 0.21 Å⁻¹ apart.", "Spin–orbit coupling doesn't change the gap in r²SCAN on this structure, and so is taken not to change HSE06's.", "The remaining notes are on the crystal's structure and ground state.", "The crystal lies 41 meV per atom above another structure of this formula, a measured one (COD 9000971) in space group R-3c."], "on_the_method": {"known_error": "In our tests on 19 crystals other than halides to which it gave over 6 eV, HSE06 missed the measured gap, mostly an edge of absorption, by 0.65 eV on average, and was usually too narrow."}}, "run_times": {"this_property": ["HSE06 single point with band energies (20 atoms, 32 k-points, bands at 3 k-points): 14 s on 16 vCPUs (AMD EPYC).", "r²SCAN+SOC single point with band energies (20 atoms, 48 k-points, with a search for the band edges over many further k-points): 10 s on 16 vCPUs (AMD EPYC).", "Together these used 6.4 vCPU-minutes.", "Of these, the runs added for a study of the band edges with spin–orbit coupling (methods run: r²SCAN+SOC) used 2.7 vCPU-minutes.", "A calculation may also rest on runs that weren't added for it."]}}